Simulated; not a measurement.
{"formula": "AgF", "space_group": "P6_3/mmc", "property": "band gap", "method": {"name": "HSE06, without phonons or spin–orbit coupling, but for the values that name the coupling", "program": "dft", "known_error": "In our tests on 80 compounds of Cu or Ag, HSE06 missed the measured gap by 0.35 eV on average, and was usually too narrow."}, "structure": {"cell": {"a": 3.155, "c": 6.577}, "sites": [["Ag", "2c", "1/3", "2/3", 0.25], ["F", "2a", 0, 0, 0]], "relaxed_in": "r²SCAN", "starting_structure": "a calculated one from the Materials Cloud three-dimensional crystals database, as copied in the data set Massive Atomic Diversity"}, "values": {"band_gap_eV": 1.51, "gap_type": "indirect", "valence_top_at": "M", "conduction_bottom_at": "Γ", "least_direct_gap_eV": 2.08, "least_direct_gap_at": "Γ", "band_gap_with_spin_orbit_eV": 1.42}, "measured": ["Measured on AgF (Fm-3m): band gap 2.8 eV.", "Measured on AgF (phase not stated): band gap 2.8 eV (single crystal, indirect).", "Measured on AgF (Fm-3m): smallest direct gap 4.63 eV (single crystal, direct transition at zone centre)."], "ground_state": {"method": "r²SCAN", "program": "dft", "energy_above_hull_meV_per_atom": 0, "band_gap_eV": 0.24, "magnetic_order": "none"}, "notes_on_the_results": {"notes": ["The gap with spin–orbit coupling is HSE06's, less the 0.09 eV that the coupling takes from the gap in r²SCAN on this structure."]}, "run_times": {"this_property": ["HSE06 single point with band energies (4 atoms, 324 k-points, bands at 4 k-points): 12 s on 16 vCPUs (AMD EPYC).", "r²SCAN+SOC single point with band energies (4 atoms, 324 k-points, with a search for the band edges over many further k-points): 8 s on 4 vCPUs (AMD EPYC).", "Together these used 3.7 vCPU-minutes.", "Of these, the runs added for a study of the band edges with spin–orbit coupling (methods run: r²SCAN+SOC) used 32 vCPU-seconds.", "A calculation may also rest on runs that weren't added for it."]}}